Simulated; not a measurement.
{"material": "amorphous SiO₂/largely crystalline HfO₂ with an oxide layer of 50% Lu and 50% Y", "family": "dipole layers between amorphous silica and largely crystalline hafnia", "design": {"dopant": "Lu", "codopant": "Y", "share": 50}, "added_cations_1e14_per_cm2": {"Lu": 3.63, "Y": 3.63}, "method": "Learned potentials made this structure. NEP89 quenched the two films, and PET-MAD relaxed them, and then, with every mass set to 25 u, melted the middle of the stack at 5000 K, held it at 3200 K for 4.5 ps, cooled it to 1400 K in 9 ps and then to 100 K, and relaxed it. r²SCAN at 500 eV (PAW, Γ point, dipole correction) then relaxed it for up to 12 steps, towards 0.12 eV/Å. Atoms tagged 0 stayed where the potentials put them, and those tagged 2 moved as one body. The undoped stacks' and crystalline oxides' values were calculated beforehand in the DFT code, with the same PAW files. A threshold shift is the vacuum step of a blank, which is the same stack with a layer of HfO₂, less this stack's.", "check_against_measurements": "This method missed its check: for six elements, differences between mean shifts were 0.32 V off, where 0.25 was allowed and predicting no change gives 0.44. That supports a large change's direction, and not its size. The other quantities are unchecked. No measured shift was compared for Lu. Measured with Y alone, in other stacks: −0.14 V for 0.1 nm of its oxide, and −0.22 V for 0.7 nm (Zheng et al., IEEE Transactions on Electron Devices, 2022).", "limits": "There is no silicon channel, gate metal or fixed charge, and the layer was put at the interface by hand. The potentials have no explicit long-range electrostatics. PET-MAD's energies favour large dipoles more than r²SCAN's do, so it probably exaggerates differences between layers. The slab's free faces can set its gap. The melt's height is fixed by an assumed volume for each oxide, which the added thickness mostly repeats.", "note": "This is one small glass. Its step scatters from glass to glass by 0.6 to 1.2 V, depending on the layer, so only the mean of many is a prediction. A state's shares are as the DFT code divides it among the atoms, and another division would give other shares.", "zero_of_the_shifts": "The blank only adds HfO₂ to HfO₂, which should shift nothing, yet its vacuum step lies 0.26 ± 0.05 V from that of the stack with no layer, for an unknown cause. So the zero of these shifts is unsure by about that much, and those from the blank were mostly more negative than the measured ones.", "threshold_shift_of_all_cells_V": {"mean": -0.373, "standard_error": 0.077, "cells": 128, "mean_from_the_stack_with_no_layer": -0.108}, "r2SCAN": {"vacuum_step_hafnia_less_silica_eV": -0.533, "slab_gap_eV": 4.03, "highest_filled_state_shares": {"O": 0.94, "Si": 0.0, "Hf": 0.05, "Lu": 0.01, "Y": 0.0}, "lowest_empty_state_shares": {"O": 0.49, "Si": 0.02, "Hf": 0.43, "Lu": 0.03, "Y": 0.04}, "threshold_shift_V": -1.06, "largest_force_left_eV_per_angstrom": 0.301, "dopants": {"Lu": {"effective_coordination_number": 5.56, "oxygen_bond_angstrom": 2.248, "share_of_its_oxygens_on_Si": 0.18, "share_of_its_oxygens_on_Hf": 0.86}, "Y": {"effective_coordination_number": 4.91, "oxygen_bond_angstrom": 2.255, "share_of_its_oxygens_on_Si": 0.53, "share_of_its_oxygens_on_Hf": 0.47}}, "Si_O_Si_bridges": 42, "oxygens_on_one_Si": 12, "O_O_bonds": 0}, "structure_from_the_learned_potentials": {"cell_angstrom": [10.5, 10.5, 29.0], "elements": "O O O Si O Si O Si O O O Si Si O Si O Si O O Si O O O Si Si O O O Si Si O Si O Si O Si O Si O Si O O Si O Si O O O O Si O O O O O O O O O O Si O Si O Si O O O O O Si O O O O O Hf O Hf Hf Hf Hf O O O O Hf O O Hf O O Hf O O Hf O O Hf O O O Hf O O O O Hf O Hf Hf O O O Hf O Hf O Hf O Hf O O Hf O O O O O O O O O O Hf Hf O Hf O Hf O O Hf O O O O O Lu O O O O Y Y O Lu O Y O Y Lu Lu O", "tags": "00010110010111000001011011011100011010101001101101001010110000110101000111112111221121212222221222112111212122122211121211122221211211212212211211111111111111111111", "positions_angstrom": [[5.747, 2.725, 7.751], [1.735, 3.892, 5.783], [0.318, 4.396, 7.929], [6.15, 3.184, 9.292], [6.294, 5.914, 7.612], [3.344, 3.52, 10.714], [10.135, 4.86, 10.56], [0.259, 4.372, 6.302], [9.318, 0.576, 5.521], [5.746, 5.708, 12.378], [5.131, 6.697, 5.516], [9.064, 0.165, 11.325], [0.802, 4.898, 9.42], [0.058, 4.825, 13.254], [8.843, 1.992, 6.181], [10.344, 5.91, 5.899], [7.461, 5.685, 8.714], [9.013, 8.357, 6.161], [1.593, 8.544, 7.885], [6.475, 9.356, 11.143], [6.5, 4.325, 5.56], [5.679, 8.909, 9.805], [10.168, 10.135, 12.366], [5.953, 2.95, 6.162], [1.552, 8.004, 9.409], [6.756, 8.074, 12.112], [3.918, 0.04, 8.748], [8.42, 3.595, 12.081], [7.01, 6.53, 11.735], [4.269, 8.946, 9.076], [9.634, 3.344, 5.691], [9.035, 6.769, 6.363], [1.346, 0.962, 8.554], [9.47, 4.837, 12.074], [3.415, 4.525, 11.997], [6.416, 5.857, 5.982], [0.571, 8.866, 10.289], [2.049, 9.017, 6.402], [6.657, 2.265, 10.557], [10.226, 0.905, 8.584], [7.076, 6.384, 10.114], [4.352, 7.884, 7.854], [3.193, 3.701, 6.511], [1.386, 6.408, 9.361], [4.195, 5.652, 12.874], [0.735, 9.336, 5.545], [3.034, 8.479, 10.036], [2.017, 3.917, 9.869], [9.304, 1.963, 7.75], [7.31, 2.427, 12.082], [8.743, 6.346, 7.936], [9.842, 10.011, 7.858], [6.524, 6.336, 15.592], [4.4, 3.028, 5.598], [7.974, 9.754, 10.586], [3.531, 5.275, 6.992], [4.726, 3.775, 9.853], [3.163, 2.002, 11.281], [7.236, 1.981, 5.846], [2.794, 10.474, 6.51], [9.833, 9.723, 6.257], [7.792, 6.409, 5.408], [0.527, 8.283, 15.787], [8.242, 3.947, 16.444], [3.943, 6.858, 6.618], [9.937, 1.008, 10.187], [7.516, 4.09, 9.03], [8.458, 6.109, 12.315], [2.828, 7.73, 5.805], [3.059, 2.506, 7.633], [2.815, 0.906, 7.863], [5.685, 10.431, 11.977], [1.624, 7.174, 15.242], [6.101, 2.928, 19.918], [6.02, 5.509, 19.071], [3.631, 1.501, 18.15], [0.546, 5.642, 23.162], [0.794, 6.538, 18.741], [10.02, 2.99, 16.079], [0.372, 1.526, 19.483], [2.297, 8.307, 22.057], [7.544, 5.643, 23.162], [7.01, 10.175, 15.45], [1.669, 0.016, 19.382], [7.546, 6.895, 21.578], [4.314, 6.739, 17.147], [9.295, 8.306, 22.06], [4.321, 9.039, 18.043], [7.543, 4.171, 21.774], [5.792, 3.056, 22.064], [0.544, 9.422, 21.774], [9.293, 4.495, 23.589], [7.546, 0.391, 23.168], [7.543, 1.645, 21.586], [3.945, 5.073, 14.416], [0.545, 0.39, 23.168], [5.799, 9.744, 23.589], [2.295, 4.493, 23.592], [2.775, 2.164, 16.402], [1.936, 3.156, 19.791], [7.548, 9.424, 21.771], [5.805, 7.992, 19.993], [7.366, 3.873, 18.517], [0.638, 2.36, 17.603], [5.79, 1.687, 23.54], [9.407, 0.166, 19.409], [2.293, 6.935, 23.53], [1.406, 4.77, 18.409], [5.795, 6.938, 23.532], [4.044, 5.643, 23.16], [5.01, 5.256, 16.162], [4.041, 4.17, 21.772], [9.293, 9.742, 23.592], [9.296, 1.685, 23.54], [2.747, 8.583, 14.009], [9.252, 8.068, 19.965], [7.538, 7.009, 19.414], [2.292, 1.683, 23.543], [0.601, 8.486, 19.238], [5.792, 4.497, 23.586], [3.848, 10.341, 19.374], [3.154, 5.357, 19.2], [9.493, 7.911, 15.378], [2.293, 3.053, 22.067], [0.544, 6.894, 21.577], [4.045, 6.896, 21.577], [2.297, 9.741, 23.587], [2.961, 4.051, 16.98], [9.297, 6.936, 23.534], [4.274, 1.776, 15.233], [2.603, 8.261, 19.915], [0.544, 1.643, 21.585], [1.341, 2.828, 15.064], [3.359, 7.025, 12.869], [9.293, 3.055, 22.066], [4.197, 7.089, 19.17], [4.042, 1.644, 21.585], [5.798, 8.307, 22.058], [0.302, 4.933, 16.452], [4.047, 0.39, 23.167], [4.049, 9.423, 21.774], [9.004, 1.556, 15.175], [7.562, 0.99, 19.628], [0.545, 4.17, 21.775], [9.081, 2.823, 19.835], [7.478, 7.806, 17.609], [6.259, 2.485, 13.302], [0.573, 8.762, 17.313], [4.208, 3.475, 19.078], [2.77, 10.138, 12.775], [7.492, 1.835, 17.846], [5.777, 0.184, 19.705], [4.263, 9.052, 14.976], [4.393, 1.157, 13.056], [9.034, 10.055, 14.426], [5.656, 3.655, 17.206], [8.514, 6.246, 16.45], [8.212, 1.086, 12.356], [6.756, 1.831, 15.765], [8.586, 5.486, 18.548], [1.579, 0.075, 11.129], [5.776, 8.571, 16.399], [1.572, 5.033, 14.695], [0.936, 9.55, 14.839]]}, "structure_after_r2SCAN": {"cell_angstrom": [10.5, 10.5, 29.0], "elements": "O O O Si O Si O Si O O O Si Si O Si O Si O O Si O O O Si Si O O O Si Si O Si O Si O Si O Si O Si O O Si O Si O O O O Si O O O O O O O O O O Si O Si O Si O O O O O Si O O O O O Hf O Hf Hf Hf Hf O O O O Hf O O Hf O O Hf O O Hf O O Hf O O O Hf O O O O Hf O Hf Hf O O O Hf O Hf O Hf O Hf O O Hf O O O O O O O O O O Hf Hf O Hf O Hf O O Hf O O O O O Lu O O O O Y Y O Lu O Y O Y Lu Lu O", "tags": "00010110010111000001011011011100011010101001101101001010110000110101000111112111221121212222221222112111212122122211121211122221211211212212211211111111111111111111", "positions_angstrom": [[5.747, 2.725, 7.751], [1.735, 3.892, 5.783], [0.318, 4.396, 7.929], [6.154, 3.189, 9.275], [6.294, 5.914, 7.612], [3.367, 3.478, 10.667], [10.204, 4.865, 10.565], [0.259, 4.372, 6.302], [9.318, 0.576, 5.521], [5.878, 5.596, 12.228], [5.131, 6.697, 5.516], [9.082, 0.142, 11.278], [0.832, 4.906, 9.404], [0.076, 4.728, 13.283], [8.843, 1.992, 6.181], [10.344, 5.91, 5.899], [7.461, 5.685, 8.714], [9.013, 8.357, 6.161], [1.593, 8.544, 7.885], [6.53, 9.32, 11.104], [6.5, 4.325, 5.56], [5.699, 8.89, 9.779], [10.201, 10.129, 12.301], [5.953, 2.95, 6.162], [1.566, 8.0, 9.404], [6.775, 8.044, 12.092], [3.918, 0.04, 8.748], [8.453, 3.605, 11.982], [7.107, 6.521, 11.704], [4.279, 8.946, 9.076], [9.634, 3.344, 5.691], [9.035, 6.769, 6.363], [1.346, 0.962, 8.554], [9.525, 4.816, 12.064], [3.501, 4.362, 12.036], [6.416, 5.857, 5.982], [0.577, 8.858, 10.266], [2.049, 9.017, 6.402], [6.672, 2.236, 10.487], [10.226, 0.905, 8.584], [7.16, 6.432, 10.086], [4.352, 7.884, 7.854], [3.193, 3.701, 6.511], [1.404, 6.41, 9.316], [4.364, 5.536, 12.78], [0.735, 9.336, 5.545], [3.047, 8.454, 10.019], [2.064, 3.955, 9.84], [9.304, 1.963, 7.75], [7.359, 2.425, 11.985], [8.743, 6.346, 7.936], [9.842, 10.011, 7.858], [6.834, 6.299, 15.31], [4.4, 3.028, 5.598], [8.033, 9.685, 10.54], [3.531, 5.275, 6.992], [4.743, 3.797, 9.824], [3.162, 1.944, 11.135], [7.236, 1.981, 5.846], [2.794, 10.474, 6.51], [9.833, 9.723, 6.257], [7.792, 6.409, 5.408], [0.862, 8.317, 15.585], [8.56, 3.893, 16.096], [3.943, 6.858, 6.618], [9.931, 1.023, 10.163], [7.516, 4.09, 9.03], [8.558, 6.122, 12.288], [2.828, 7.73, 5.805], [3.059, 2.506, 7.633], [2.815, 0.906, 7.863], [5.804, 10.452, 11.902], [1.982, 7.181, 15.177], [6.348, 2.993, 19.557], [6.218, 5.439, 18.328], [3.956, 1.658, 17.956], [0.807, 5.632, 22.775], [1.008, 6.788, 18.257], [10.342, 2.967, 15.609], [0.694, 1.618, 19.078], [2.558, 8.297, 21.671], [7.806, 5.633, 22.775], [7.256, 10.16, 15.227], [2.014, 0.149, 19.116], [7.808, 6.886, 21.192], [4.547, 6.918, 16.805], [9.556, 8.296, 21.674], [4.584, 9.222, 17.757], [7.805, 4.162, 21.388], [6.053, 3.046, 21.678], [0.806, 9.412, 21.388], [9.555, 4.485, 23.203], [7.808, 0.381, 22.781], [7.804, 1.635, 21.2], [4.236, 5.066, 14.34], [0.806, 0.38, 22.782], [6.061, 9.734, 23.203], [2.556, 4.483, 23.205], [3.012, 2.233, 16.214], [2.109, 3.254, 19.373], [7.809, 9.414, 21.384], [6.068, 7.904, 19.597], [7.631, 3.784, 18.112], [0.914, 2.128, 17.081], [6.051, 1.678, 23.154], [9.818, 0.084, 19.04], [2.554, 6.926, 23.143], [1.623, 5.005, 18.1], [6.056, 6.928, 23.145], [4.305, 5.633, 22.774], [5.356, 5.315, 16.064], [4.303, 4.16, 21.385], [9.554, 9.732, 23.206], [9.558, 1.676, 23.154], [3.02, 8.518, 13.782], [9.473, 8.076, 19.588], [7.828, 6.99, 19.029], [2.554, 1.673, 23.156], [0.796, 8.76, 18.909], [6.054, 4.487, 23.2], [4.188, 10.53, 19.124], [3.361, 5.524, 18.898], [9.853, 7.844, 15.195], [2.554, 3.043, 21.68], [0.806, 6.885, 21.19], [4.306, 6.886, 21.19], [2.559, 9.731, 23.201], [3.243, 4.138, 16.748], [9.559, 6.926, 23.147], [4.442, 1.611, 15.067], [2.778, 8.337, 19.563], [0.806, 1.633, 21.198], [1.727, 2.9, 14.706], [3.449, 6.859, 12.695], [9.554, 3.045, 21.679], [4.346, 7.275, 18.793], [4.303, 1.634, 21.198], [6.059, 8.297, 21.671], [0.591, 4.916, 16.205], [4.308, 0.38, 22.781], [4.311, 9.413, 21.387], [9.261, 1.53, 14.862], [7.95, 0.904, 19.278], [0.806, 4.16, 21.388], [9.355, 2.75, 19.447], [7.805, 7.802, 17.255], [6.313, 2.516, 13.194], [0.856, 9.103, 16.989], [4.476, 3.652, 18.755], [2.964, 10.058, 12.535], [7.783, 1.747, 17.519], [6.151, 0.16, 19.433], [4.58, 9.037, 14.633], [4.454, 1.146, 12.935], [9.247, 9.964, 14.36], [5.944, 3.492, 16.774], [8.838, 6.175, 16.14], [8.245, 1.096, 12.26], [6.964, 1.845, 15.461], [8.854, 5.413, 18.26], [1.595, 0.08, 11.097], [6.022, 8.601, 16.142], [1.887, 5.081, 14.468], [1.238, 9.474, 14.496]]}, "run_times": ["melt and quench of 2 cells with the learned potential PET-MAD, 64 runs (164 atoms): 2,047 to 5,212 s each on 4 vCPUs (AMD EPYC, Intel Xeon).", "r²SCAN relaxation, 128 runs (164 atoms): 135 to 1,045 s each on 16 vCPUs (AMD EPYC, Intel Xeon).", "HSE06 single point, 4 runs (164 atoms): 810 to 1,024 s each on 16 vCPUs (Intel Xeon)."]}